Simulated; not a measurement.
{"formula": "CuHg2GaTe4", "space_group": "I-42m", "property": "Raman spectrum", "method": {"name": "harmonic modes at Γ, from force constants by displacements in r²SCAN+rVV10, and Born charges and Raman tensors by perturbation theory in r²SCAN, with Placzek's formula for a powder's areas at 532 nm and 300 K, off resonance", "program": "The DFT code, with our own scripts for the modes, their symmetries and their areas", "known_error": "In our tests on 40 insulators, half of 110 measured Raman lines were met within 1.4%, and nine in ten within 7%."}, "notes": ["Those differ slightly, which adds to the error of any difference between the runs, and can by itself fail a check.", "Strongest means of largest area. Widths aren't calculated, and a narrow line may stand taller.", "Only a few kinds of bond are examined in naming a mode's motion, so it may also stretch others.", "The k-points can move a metal's low modes far: in our tests a denser mesh raised one by half in one metal, and made a large imaginary one real in another.", "The values leave out spin–orbit coupling.", "The remaining notes are on the crystal's structure and ground state.", "r²SCAN+rVV10 puts Cu's and Ag's filled d levels too high, so such a compound's gap is typically 0.6 to 1.1 eV too narrow, and can close."], "caution": "Some of these results are doubtful; see the notes after them.", "values": {"lines_allowed_by_symmetry": 14, "strongest_line_cm-1": null, "strongest_line_percent_of_area": null, "strongest_line_efficiency_1e-9_per_cm_per_sr": null, "total_efficiency_1e-9_per_cm_per_sr": null, "lines": [{"frequency_cm-1": 29, "symmetry": "E", "area_percent_of_strongest": null, "kinetic_energy_and_motion": "Te 39%, Hg 39%"}, {"frequency_cm-1": 33, "symmetry": "B1", "area_percent_of_strongest": null, "kinetic_energy_and_motion": "Hg 80%, Te 20%"}, {"frequency_cm-1": 43, "symmetry": "E", "area_percent_of_strongest": null, "kinetic_energy_and_motion": "Hg 70%, Te 22%"}, {"frequency_cm-1": 69, "symmetry": "B2", "area_percent_of_strongest": null, "kinetic_energy_and_motion": "Te 48%, Cu 30%, Ga 22%"}, {"frequency_cm-1": 111, "symmetry": "B2", "area_percent_of_strongest": null, "kinetic_energy_and_motion": "Hg 60%, Te 30%"}, {"frequency_cm-1": 115, "symmetry": "E", "area_percent_of_strongest": null, "kinetic_energy_and_motion": "Te 38%, Cu 29%, Hg 27%"}, {"frequency_cm-1": 127, "symmetry": "E", "area_percent_of_strongest": null, "kinetic_energy_and_motion": "Te 74%, Hg 23%"}, {"frequency_cm-1": 130, "symmetry": "A1", "area_percent_of_strongest": null, "kinetic_energy_and_motion": "Te 100%"}, {"frequency_cm-1": 140, "symmetry": "A1", "area_percent_of_strongest": null, "kinetic_energy_and_motion": "Te 100%"}, {"frequency_cm-1": 158, "symmetry": "B2", "area_percent_of_strongest": null, "kinetic_energy_and_motion": "Cu 57%, Te 42%; stretches Cu–Te"}, {"frequency_cm-1": 159, "symmetry": "E", "area_percent_of_strongest": null, "kinetic_energy_and_motion": "Cu 49%, Te 47%; stretches Cu–Te"}, {"frequency_cm-1": 160, "symmetry": "B1", "area_percent_of_strongest": null, "kinetic_energy_and_motion": "Te 80%, Hg 20%"}, {"frequency_cm-1": 187, "symmetry": "B2", "area_percent_of_strongest": null, "kinetic_energy_and_motion": "Ga 68%, Te 31%; stretches Ga–Te"}, {"frequency_cm-1": 194, "symmetry": "E", "area_percent_of_strongest": null, "kinetic_energy_and_motion": "Ga 70%, Te 30%; stretches Ga–Te"}], "optical_modes_by_where_symmetry_allows_them": {"Raman": "2A1 + 2B1", "Raman and infrared": "4B2 + 6E", "neither Raman nor infrared": "A2"}, "mean_electronic_permittivity": null}, "structure": {"cell": {"a": 6.214, "c": 12.686}, "sites": [["Cu", "2a", 0, 0, 0], ["Hg", "4d", 0, 0.5, 0.25], ["Ga", "2b", 0, 0, 0.5], ["Te", "8i", 0.245, 0.245, 0.1117]], "relaxed_in": "r²SCAN+rVV10", "starting_structure": "a calculated one, made by putting other elements into a structure from the Materials Project or the Crystallography Open Database and relaxing it with the learned potential PET-OMat"}, "ground_state": {"method": "r²SCAN+rVV10", "program": "dft", "energy_above_hull_meV_per_atom": 13, "magnetic_order": "none"}, "notes_on_the_results": {"notes": ["In r²SCAN+rVV10 the crystal has almost no gap, so any laser would be in resonance.", "In r²SCAN+rVV10 the gap is only 0.08 eV, under our limit of 0.1 eV, below which the response to a field may not be converged.", "In r²SCAN+rVV10 the least direct gap is only 0.08 eV, under our limit of 0.7 eV, below which a response of third order depends strongly on the gap, and may not be converged. So the lines' areas, the permittivity and any longitudinal frequency are unsettled, and nothing that rests on them counts as a value.", "Its lines under 50 cm⁻¹ aren't counted among the strongest, in the shares or in the efficiencies. They lie close to the laser's own line, and their areas go nearly as the inverse square of an unsure frequency. As calculated, and in percent of the strongest line above 50 cm⁻¹, those areas are 46 at 29, 2 at 33 and under 1 at 43 cm⁻¹.", "By the unsettled areas, the line of largest area above 50 cm⁻¹, at 130 cm⁻¹ and of symmetry A1, has an efficiency of 234328 × 10⁻⁹ per cm and steradian, and 75% of the area of all the transverse lines above 50 cm⁻¹. Together, they have 310548 × 10⁻⁹ per cm and steradian.", "In the vibration at 130 cm⁻¹, with the largest move of an atom taken as 0.1 Å, the first-order changes of length include +0.08 Å for Cu–Te (2.58 Å long) and −0.09 Å for Ga–Te (2.65 Å long).", "With a least direct gap of only 0.08 eV in r²SCAN+rVV10, the Raman strengths are rough, and in our test a gap of 1.2 eV gave ZnO the wrong strongest line. They grow fast as a gap narrows, so any error in the gap shows in them, and a laser of 2.33 eV that is near the real gap, or above it, gives other strengths, by resonance.", "Polar modes are given at their transverse frequencies, with only the Raman area that is scattered within about 15 cm⁻¹ of those. Their longitudinal and oblique waves scatter at other frequencies, up to 200 cm⁻¹, and are left out of the lines, the total and the shares.", "A separate calculation of its harmonic spectrum, by frozen waves, found no imaginary mode at its own wavevectors.", "The remaining notes are on the crystal's structure and ground state.", "Another structure of this formula, one from Alexandria in space group I-4, lies 13 meV per atom below the crystal."]}, "run_times": {"this_property": ["r²SCAN+rVV10 finite-difference Γ-point phonons with their ground state (8 atoms, 392 k-points): 6.4 min on 16 vCPUs (AMD EPYC).", "r²SCAN+rVV10 finite-difference Γ-point phonons with their ground state (8 atoms, 147 k-points): 79 s on 16 vCPUs (AMD EPYC).", "r²SCAN DFPT permittivity and Born charges with their ground state (8 atoms, 147 k-points, 245-point k-mesh for the density and further k-points of its own for the field's response): 97 s on 16 vCPUs (AMD EPYC).", "r²SCAN DFPT Raman tensors and χ⁽²⁾ with their ground state (8 atoms, 4×4×4 k-mesh, 8×8×8 k-mesh for the density and further k-points of its own for the field's response): 38 min on 16 vCPUs (AMD EPYC).", "Together these used 13 vCPU-hours."]}}